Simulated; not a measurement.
{"material": "amorphous Ta₈₀Si₁₅Nb₅ oxide", "family": "optical oxide films and glasses", "design": {"base": "Ta", "second": "Si", "second_percent": 15, "third": "Nb", "third_percent": 5, "fourth": null, "fourth_percent": 0}, "nominal_atomic_percent": {"Nb": 1.46, "O": 70.8, "Si": 4.38, "Ta": 23.36}, "method": "One cell of this glass, which learned potentials quenched from the melt and DFT then relaxed. One cell's values scatter about the glass's. Springs kept the hot anions from pairing. So fast a quench leaves more disorder than a real glass has, and the composition may really crystallise or unmix. VASP then calculated the cells in r²SCAN+rVV10 at one k-point, without spin. A cell counts as relaxed if no force is over 0.15 eV/Å. A learned potential proposes how the ions follow a strain or a field, and directions in which it slides are pinned. That can leave one cell's modulus a fifth too high. The moduli are Voigt's averages, an upper bound. Neighbours are counted within 1.32 times the cation's usual distance to its three nearest anions, and their means are over the cations. The mean bond length averages each kind of bond's median. The formation energy is from the elements' crystals and molecules, whose runs had their own cutoff and k-meshes, with no correction. The electrons' responses are plain r²SCAN's. The spectrum is of independent electrons on a finer mesh, with the empty bands raised by HSE06's shift. Tauc's line is fitted where α is 30,000 to 200,000 per cm, and no gap is given where it ends well below the cells' lowest transitions. The index is at 633 nm, from ε∞ in a finite field, with that spectrum's dispersion.", "check_against_measurements": {"summary": "Against measurements on dense films and bulk glasses of oxides and oxynitrides, this method's mean error, and its root-mean-square error in a change, were: density 1% low and 5% (45 cases); Young's modulus 18% low and 21% (29 cases); index 1% high and 3% (34 cases); dielectric constant κ 3% low and 37% (76 cases); Tauc gap 13% low and 23% (31 cases, and 1 with no value). Over amorphous materials of all sorts, they were 1% high and 2% for 50 bond lengths, and 1% high and 13% for 53 coordination numbers. No formation energy or thermal conductivity was compared.", "properties": {"density": {"bar": "met", "least_change_taken_as_resolved": "12%"}, "Young's modulus": {"bar": "missed, with an error in a change of 21% (23% among films), against a bar of 11% and 64% for predicting no change", "least_change_taken_as_resolved": "26%"}, "refractive index": {"bar": "missed, with an error in a change of 4.1% among films, against a bar of 3.5% and 19% for predicting no change", "least_change_taken_as_resolved": "7%"}, "dielectric constant κ": {"bar": "missed, with an error in a change of 37% (45% among films), against a bar of 15% and 90% for predicting no change", "least_change_taken_as_resolved": "57%"}, "Tauc gap": {"bar": "missed, with an error in a change of 23%, against a bar of 9% and 39% for predicting no change", "least_change_taken_as_resolved": "26%"}, "mean bond length": {"bar": "missed, with an error in a change of 2.7% among films, against a bar of 2% and 22% for predicting no change", "least_change_taken_as_resolved": "4%"}, "mean coordination number": {"bar": "missed, with an error in a change of 13% (15% among films), against a bar of 10% and 69% for predicting no change", "least_change_taken_as_resolved": "17%"}}}, "atoms_in_the_cell": {"Nb": 2, "O": 73, "Si": 4, "Ta": 24}, "density_g_per_cm3": 6.89, "youngs_modulus_gpa": 97.007, "mean_coordination": 5.467, "mean_bond_length_angstrom": 1.92, "formation_energy_ev_per_atom": -3.007, "static_dielectric_constant": 17.038, "refractive_index": 2.063, "tauc_gap_ev": 4.618, "bulk_modulus_gpa": 63.978, "shear_modulus_gpa": 38.887, "electronic_dielectric_constant": 4.085, "hse06_gap_between_levels_at_gamma_ev": 4.598, "failures": [], "structure_from_the_learned_potential": {"cubic_cell_side_angstrom": 11.297, "positions_angstrom": {"Nb": [[7.773, 4.43, 2.87], [11.277, 5.504, 11.293]], "O": [[5.904, 6.406, 7.811], [4.921, 5.049, 0.259], [9.462, 3.084, 3.374], [4.35, 1.443, 8.58], [7.122, 3.148, 4.254], [4.802, 10.713, 10.376], [2.667, 7.51, 2.639], [3.63, 5.563, 4.968], [4.363, 2.85, 4.901], [2.21, 6.181, 0.347], [3.267, 4.928, 2.591], [8.843, 0.326, 10.144], [9.944, 4.671, 0.687], [3.225, 6.253, 7.833], [11.167, 1.383, 6.858], [3.646, 8.636, 0.32], [8.625, 0.967, 4.849], [0.169, 8.566, 3.422], [8.638, 1.884, 7.637], [4.598, 9.385, 3.974], [2.437, 1.375, 6.313], [3.605, 3.571, 7.288], [11.099, 5.634, 6.414], [4.418, 11.186, 6.13], [9.146, 8.118, 1.591], [7.243, 10.074, 4.257], [11.292, 10.891, 8.971], [9.501, 4.59, 8.411], [7.084, 5.02, 9.934], [2.945, 2.676, 1.339], [2.188, 10.439, 4.488], [1.025, 3.346, 7.704], [10.223, 1.528, 1.219], [0.796, 8.511, 10.765], [4.521, 8.34, 6.683], [7.324, 5.299, 1.276], [6.264, 5.357, 3.711], [7.768, 2.721, 1.692], [11.226, 8.227, 7.687], [4.416, 8.019, 9.279], [8.697, 10.26, 6.997], [10.962, 10.248, 5.522], [9.157, 8.407, 4.444], [9.969, 10.946, 3.289], [3.181, 4.096, 9.955], [6.037, 9.374, 1.329], [7.284, 4.216, 6.844], [4.951, 0.538, 2.449], [0.761, 5.488, 9.109], [10.553, 2.252, 9.679], [6.649, 0.405, 8.806], [1.11, 1.083, 0.013], [6.212, 1.765, 6.446], [7.413, 0.403, 2.174], [9.253, 9.087, 9.73], [2.131, 9.947, 7.124], [8.732, 6.861, 7.698], [0.429, 3.659, 2.74], [1.144, 3.918, 0.234], [0.001, 6.987, 1.321], [2.283, 7.945, 5.32], [5.683, 1.74, 10.968], [0.389, 6.003, 3.949], [5.327, 3.309, 2.257], [1.584, 9.845, 1.79], [1.0, 1.008, 2.911], [10.477, 10.271, 0.442], [9.687, 3.485, 5.847], [9.233, 5.572, 3.54], [10.165, 6.723, 10.156], [6.298, 7.232, 11.137], [0.966, 3.237, 5.152], [6.795, 9.249, 9.451]], "Si": [[4.512, 7.256, 7.874], [6.403, 5.651, 11.279], [5.325, 0.755, 9.657], [1.152, 2.273, 6.438]], "Ta": [[10.181, 2.825, 7.978], [2.014, 8.167, 0.905], [1.118, 2.3, 1.512], [3.129, 4.529, 0.628], [6.046, 1.8, 1.504], [7.818, 2.525, 5.901], [2.476, 4.604, 8.371], [0.756, 10.451, 3.366], [3.56, 9.616, 5.633], [8.092, 10.468, 8.879], [2.241, 6.586, 4.147], [5.368, 8.869, 10.691], [4.642, 4.345, 3.862], [10.843, 4.202, 4.359], [9.079, 1.331, 2.658], [10.05, 7.418, 3.099], [0.346, 10.0, 7.311], [10.629, 6.364, 7.985], [8.959, 10.286, 5.074], [7.524, 5.496, 8.138], [5.888, 10.239, 2.92], [10.188, 8.451, 11.204], [10.758, 0.482, 10.594], [4.292, 1.812, 6.672]]}}, "structure_relaxed_by_dft": {"cubic_cell_side_angstrom": 11.187, "positions_angstrom": {"Nb": [[7.642, 4.394, 2.889], [11.138, 5.418, 11.094]], "O": [[5.813, 6.237, 7.773], [4.887, 5.179, 0.296], [9.335, 3.093, 3.392], [4.214, 1.429, 8.511], [6.998, 3.094, 4.274], [4.749, 10.686, 10.351], [2.653, 7.494, 2.586], [3.582, 5.496, 5.027], [4.351, 2.77, 4.87], [2.183, 6.145, 0.325], [3.237, 4.966, 2.647], [8.756, 0.408, 10.179], [9.801, 4.518, 0.484], [3.145, 6.177, 7.795], [11.105, 1.171, 6.827], [3.668, 8.552, 0.268], [8.589, 0.953, 4.748], [0.176, 8.476, 3.278], [8.628, 1.673, 7.614], [4.556, 9.221, 3.902], [2.435, 1.279, 6.181], [3.549, 3.5, 7.188], [10.935, 5.518, 6.262], [4.395, 10.989, 6.114], [8.981, 8.023, 1.55], [7.169, 9.983, 4.209], [11.171, 10.781, 8.955], [9.39, 4.5, 8.359], [7.042, 4.877, 9.905], [2.964, 2.704, 1.417], [2.211, 10.325, 4.381], [0.989, 3.21, 7.622], [10.167, 1.575, 1.235], [0.75, 8.411, 10.642], [4.493, 8.168, 6.561], [7.286, 5.35, 1.326], [6.235, 5.379, 3.818], [7.68, 2.72, 1.695], [11.058, 8.178, 7.537], [4.394, 7.974, 9.155], [8.795, 10.187, 6.913], [10.925, 10.154, 5.324], [9.087, 8.269, 4.425], [9.823, 10.784, 3.174], [3.215, 4.029, 9.88], [6.024, 9.292, 1.257], [7.162, 4.017, 6.867], [4.863, 0.558, 2.48], [0.711, 5.391, 8.97], [10.514, 2.251, 9.647], [6.597, 0.621, 8.82], [1.183, 1.061, 0.073], [6.187, 1.553, 6.375], [7.304, 0.427, 2.119], [9.097, 9.103, 9.632], [2.047, 9.86, 7.024], [8.606, 6.741, 7.558], [0.401, 3.699, 2.726], [1.17, 3.885, 0.228], [11.102, 6.842, 1.27], [2.232, 7.835, 5.249], [5.515, 1.885, 10.892], [0.376, 5.969, 3.877], [5.33, 3.423, 2.268], [1.626, 9.839, 1.704], [0.948, 1.058, 2.974], [10.377, 10.153, 0.519], [9.601, 3.348, 5.874], [9.124, 5.523, 3.55], [10.022, 6.685, 9.952], [6.436, 7.236, 10.878], [0.928, 3.129, 5.091], [6.704, 9.344, 9.201]], "Si": [[4.462, 7.141, 7.791], [6.404, 5.672, 11.18], [5.22, 0.848, 9.618], [1.136, 2.136, 6.35]], "Ta": [[10.109, 2.768, 7.943], [2.029, 8.139, 0.856], [1.117, 2.31, 1.549], [3.132, 4.533, 0.637], [5.921, 1.831, 1.523], [7.754, 2.4, 5.876], [2.449, 4.506, 8.301], [0.747, 10.355, 3.291], [3.503, 9.455, 5.552], [8.053, 10.589, 8.765], [2.231, 6.482, 4.047], [5.392, 8.848, 10.515], [4.624, 4.337, 3.926], [10.714, 4.19, 4.385], [8.967, 1.329, 2.652], [9.946, 7.307, 3.011], [0.268, 10.012, 7.205], [10.491, 6.345, 7.843], [8.919, 10.125, 4.972], [7.442, 5.351, 8.104], [5.823, 10.124, 2.868], [10.021, 8.374, 11.061], [10.688, 0.485, 10.584], [4.263, 1.721, 6.59]]}}, "run_times": ["melt and quench on the learned potential PET-MAD-S 1.6 (with VASP's single points, to correct its pressure), 6 runs (96 to 103 atoms): 5,715 to 7,752 s each on 4 vCPUs (AMD EPYC).", "r²SCAN+rVV10 relaxation in VASP, 6 runs (96 to 103 atoms): 408 to 1,117 s each on 16 vCPUs (AMD EPYC, Intel Xeon).", "r²SCAN response to a field in VASP, 4 runs (99 to 103 atoms): 1,815 to 4,096 s each on 16 vCPUs (AMD EPYC, Intel Xeon).", "r²SCAN+rVV10 force constants in VASP, 4 runs (99 to 103 atoms): 750 to 915 s each on 16 vCPUs (AMD EPYC).", "r²SCAN+rVV10 elastic constants in VASP, 6 runs (96 to 103 atoms): 794 to 1,453 s each on 16 vCPUs (AMD EPYC, Intel Xeon).", "HSE06 levels in VASP, 4 runs (99 to 103 atoms): 266 to 405 s each on 16 vCPUs (AMD EPYC).", "r²SCAN optical spectrum in VASP, 4 runs (99 to 103 atoms): 951 to 1,160 s each on 16 vCPUs (AMD EPYC).", "r²SCAN response to a field in VASP (again, by damped steps, as the Born charges had missed their sum rule), 2 runs (99 to 103 atoms): 1,837 to 3,315 s each on 16 vCPUs (Intel Xeon)."]}